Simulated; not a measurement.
{"formula": "V5RhPd4", "space_group": "P4/mmm", "property": "electric field gradients and quadrupole couplings", "method": {"name": "r²SCAN", "program": "our DFT code", "known_error": "In our tests on 74 crystals, none a known magnet or with a U, 83 quadrupole couplings lay typically 10% from the measured ones, but small ones can be far off, and in four salts with nearly degenerate d orbitals Fe's Mössbauer splittings were mostly 1.6 to 3 times too large."}, "notes": ["The gradients are for atoms at rest. Vzz is the tensor's principal value of largest size. A coupling is the size of eQVzz/h, for the isotope's tabulated quadrupole moment Q (Stone, IAEA, INDC(NDS)-0833, 2021). A site's number counts its element's sites in the structure's order.", "The gradients are those of the magnetic state, whose order, uneven filling of the orbitals or slight distortion can give a site a gradient or an asymmetry that the structure's symmetry forbids. Where it makes a site's atoms differ, the largest is given. An NQR line leaves out the hyperfine field of that order, which would split it.", "The remaining notes are on the crystal's structure and ground state.", "r²SCAN can give a metal moments that are too large, or that the real one lacks, and can choose the wrong order."], "caution": "Some of these results are doubtful; see the notes after them.", "values": {"sites": {"V1": {"Vzz_1e21_V_per_m2": 1.41, "asymmetry": 0.0, "Vzz_axis": "along c", "isotope": "51V", "quadrupole_coupling_size_MHz": 1.77, "highest_NQR_line_MHz": 0.379}, "V2": {"Vzz_1e21_V_per_m2": 1.87, "asymmetry": 0.0, "Vzz_axis": "along c", "isotope": "51V", "quadrupole_coupling_size_MHz": 2.35, "highest_NQR_line_MHz": 0.504}, "V3": {"Vzz_1e21_V_per_m2": 2.38, "asymmetry": 0.0, "Vzz_axis": "along c", "isotope": "51V", "quadrupole_coupling_size_MHz": 2.99, "highest_NQR_line_MHz": 0.642}, "Rh": {"Vzz_1e21_V_per_m2": 4.18, "asymmetry": 0.0}, "Pd1": {"Vzz_1e21_V_per_m2": 2.27, "asymmetry": 0.0, "isotope": "105Pd", "quadrupole_coupling_size_MHz": 36.3, "highest_NQR_line_MHz": 10.9}, "Pd2": {"Vzz_1e21_V_per_m2": 1.57, "asymmetry": 0.0, "isotope": "105Pd", "quadrupole_coupling_size_MHz": 25.1, "highest_NQR_line_MHz": 7.53}}}, "structure": {"cell": {"a": 2.711, "c": 19.167}, "sites": [["V", "1a", 0, 0, 0], ["V", "2g", 0, 0, 0.2022], ["V", "2g", 0, 0, 0.4055], ["Rh", "1d", 0.5, 0.5, 0.5], ["Pd", "2h", 0.5, 0.5, 0.1012], ["Pd", "2h", 0.5, 0.5, 0.3032]], "relaxed_in": "r²SCAN", "starting_structure": "a calculated one from the Alexandria database"}, "ground_state": {"method": "r²SCAN", "program": "our DFT code", "energy_above_hull_meV_per_atom": 73, "magnetic_order": "antiferromagnetic"}, "notes_on_the_results": {"notes": ["By Löwdin's projections, V1's d orbitals hold 3.86 electrons, and dxy + dx²−y² − (dxz + dyz)/2 − dz² is +0.21, with z along the axis of Vzz; V2's d orbitals hold 3.86 electrons, and dxy + dx²−y² − (dxz + dyz)/2 − dz² is +0.25, with z along the axis of Vzz; V3's d orbitals hold 3.86 electrons, and dxy + dx²−y² − (dxz + dyz)/2 − dz² is +0.28, with z along the axis of Vzz. These counts move charge from anions to cations, so they compare only between sites with like neighbours, and to about 0.03 electron. A positive imbalance makes Vzz more positive, but uneven p orbitals, which aren't counted, often outweigh it.", "The gradient at Pd1 and Pd2 is what is left of large parts that cancel. In our repeats of gradients over 0.3 × 10²¹ V/m² that passed our other checks, our DFT code's and VASP's sizes differed by over a quarter at 3 of 36 sites of Pd and 12 of 55 of Pt.", "At Rh, Pd1 and Pd2, a coarser mesh of k-points may change the gradient by up to a quarter, or by 0.04 × 10²¹ V/m² where it is small."]}, "run_times": {"this_property": ["Our DFT code, r²SCAN single point with electric field gradients, 2 runs (20 atoms, spin-polarised): 19 s (324 k-points) and 66 s (676 k-points) on 16 vCPUs.", "Our DFT code, r²SCAN single point (20 atoms, 392 k-points, spin-polarised): 41 s on 16 vCPUs (AMD EPYC).", "Together these used 34 vCPU-minutes."]}}